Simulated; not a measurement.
{"title": "HBr replacing OH on (*Ge)₂(*GeH)Si(OH), on Si₀.₅Ge₀.₅(100), with OH on each dimer's Si and H on its Ge, on alternate sides of the row, at site 4", "sort": "exchange of an end group", "process": "chemical etching, by neutral molecules or atoms in a vacuum, with no ions, light or solvent", "equation": "(*Ge)₂(*GeH)Si(OH) + HBr(g) → (*Ge)₂(*GeH)SiBr + H₂O(g)", "notation": "A star marks an atom that is bound to the rest of the solid, a dot a dangling bond, and (g) one molecule or atom in the gas.", "surface": "Si₀.₅Ge₀.₅(100), with OH on each dimer's Si and H on its Ge, on alternate sides of the row.", "molecules": ["HBr, hydrogen bromide"], "series": [{"series": "A molecule breaks one of a surface atom's bonds (the proton's relay: none; the surface: Si₀.₅Ge₀.₅(100), with OH on each dimer's Si and H on its Ge, on alternate sides of the row; the site: 4; the bond: to OH; the atom's end groups: (OH); the atom's bonds to the solid: 3)", "what_changes": "the etchant", "here": "HBr"}, {"series": "A molecule breaks one of a surface atom's bonds (the etchant: HBr; the proton's relay: none; the atom's end groups: (OH); the atom's bonds to the solid: 3; the kind of bond: an end group's)", "what_changes": "the surface and its site", "here": "Si₀.₅Ge₀.₅(100), with OH on each dimer's Si and H on its Ge, on alternate sides of the row; site 4; (*Ge)₂(*GeH)Si(OH); bond to OH"}], "method": {"slab": "The slab was cut from the bulk crystal, with 7 atomic layers and an H-capped back. The lowest 2 layers and their H are held. The best arrangements from annealing with the learned potential PET-MAD-S were at most 0.01 eV lower in DFT. For this record DFT relaxed all but the 32 held atoms of the slab's 84 (Ge₂₈Si₂₈H₂₄O₄), in a periodic cell of 11.07 by 11.07 Å at 90° (1.22 nm²) that is 27.5 Å high. The cell's sides and the held atoms' places were set beforehand, with our DFT code, another plane-wave PAW code.", "dft": "Plane-wave PAW DFT in VASP 6.6.1, with a cutoff of 500 eV, a 2×2 mesh of k-points shifted from Γ by 0.5 and 0.5 of a step, Gaussian smearing of 0.01 eV and a dipole correction. Each gas is one molecule in a box, at the same cutoff. The PAW datasets are VASP's Br_GW, Ge_GW, H_GW, O_GW_new and Si, whose projectors are applied in real space on slabs. Structures were converged on r²SCAN+rVV10's own forces, to 0.03 eV/Å unless a doubt says otherwise, by our optimiser, in which a learned potential only chooses the next point. Each energy is then a single point from a fresh start, with its total moment held at a whole number. Where a closed shell on a slab had orbitals that polarise easily, or a narrow gap, a start with opposed moments was tried too, and a triplet if that won, if the gap was narrow or, in r²SCAN+rVV10, if one atom had filled and empty levels close together. A molecule with a small gap was tried at other total moments. Other methods began from r²SCAN+rVV10's moments, and on a slab kept an open shell's total. The lowest state is given, and that search can miss a lower one. The values in HSE06-D3(BJ), rev-vdW-DF2 and RPBE are such single points on r²SCAN+rVV10's structures, and not those methods' own minima or saddles. RPBE has no dispersion term, so can put a state that dispersion binds, as it does a large adsorbed molecule, far too high. Short launches in RPBE start each run, seed its spins, and print the charges of r²SCAN+rVV10's orbitals, which they then hold still. Their energies and forces, of which VASP can warn, aren't used. HSE06's exact exchange is on VASP's coarser grid (PRECFOCK = Fast), which by an estimate puts about 1% of such cases off by 0.02 to 0.05 eV, or over 10% of a small value.", "search": "Paths were searched with the potential PET-MAD (PET-MAD-S 1.6, learned from r²SCAN without spin), with D3(BJ) added. From 1 choice of reacting atoms it relaxed 205 poses with the bonds half made, tried to climb from 27 of them to saddles, and drove the bonds from 16 other starts, and found 19 paths, repeats included. 3 of the lowest paths were then tried in DFT. The record gives one that runs downhill from the gas if there is one, and otherwise the lowest, preferring those without side reactions. Each saddle has a negative curvature in DFT, and was followed down on both sides. A lower path, or another reaction altogether, may exist. Any barrier between the gas and the path's start wasn't searched for in DFT. Beside those counts, a second search from 40 new starts, with another learned potential, offered DFT one further path. The lowest product was also sought by a second search, from new starts.", "clusters": "A value “on a cluster” is the slab's in HSE06-D3(BJ), plus the named method's less HSE06-D3(BJ)'s on H11BrGe3OSi, which is cut from each structure around the reacting atoms, with H on its 8 cut bonds. A gas is its own cluster. Those runs are PySCF's, all-electron and scalar-relativistic (X2C), with density fitting and no counterpoise correction. The functionals are in x2c-TZVPPall with added diffuse functions, and the VV10 and rVV10 terms are evaluated on densities that were converged without them. CCSD(T) is on restricted Hartree–Fock orbitals in x2c-TZVPPall, with a frozen core, and without the empty natural orbitals that MP2 and HSE06 hardly fill. MP2 adds those orbitals and the step to x2c-QZVPPall with diffuse functions, without extrapolating. Whatever the cluster leaves out, such as most of a molecule's binding by dispersion, stays the hybrid's. As a test of the cut, the change from r²SCAN+rVV10 to HSE06-D3(BJ) in the barrier differs by 0.01 eV between cluster and slab, or 2% of that value. In six steps of deposition, ωB97M-V's values on a cluster lay a mean 0.07 eV (6%) from its values on the whole slab in our DFT code, mostly binding more, and 0.19 eV (25%) for one adsorption.", "zero_point_terms": "They are harmonic, from the vibrations of 9 atoms at and around the reacting bonds, with all the others held. DFT's are from central differences of 0.03 Å, which soften the turning of an X–H, so that a free H₂'s or HF's reads up to about 200i cm⁻¹. "}, "known_errors": ["Where 17 saddles from the same search were set against experiments, mostly for small molecules on silicon and metals, r²SCAN+rVV10's energy from the gas was off by 0.38 eV on average (70% of their mean size), and too low in 16. Against seven measured activation energies of eliminations from silanes, halodisilanes and germanes in the gas, r²SCAN+rVV10 with zero-point terms was off by 0.18 eV on average (8%), and missed our mark on the changes between like reactions (0.28 eV off, or about 100% of their mean size). On those molecules ωB97M-V (7%) and CCSD(T) (5%) met our marks. The highest step of one atom's removal didn't predict the measured activation energies of eight whole etches of Si and SiO₂, and missed our mark. Three of those, all by halogens or their atoms, had a stage for which no path to a stable product was found, and the other five were off by 0.8 eV on average (about 80%). These checks, and any counts of repeated searches, are from calculations in our DFT code, another code. The quickest 26 of 28 steps that were searched afresh in both codes had the same sort of outcome, though in one a search found only a part of the path. Their r²SCAN+rVV10 barriers and other energies differed by a mean 0.018 eV (under 2%), and by at most 0.05 eV but for two reaction energies (0.13 and 0.28 eV), whose searches probably found different products. The other 2 weren't compared.", "In a random 44 steps with a whole barrier, a harder search from another seed moved that by a mean 0.04 eV (3%), and lowered no highest saddle by over 0.05 eV, but in two it found only a barrier 0.3 or 0.5 eV (5 or 48%) higher. Of eight with a partial or stray path, it lowered one by 1.05 eV (75% of those barriers' mean). Of 11 with no barrier, it gave a saddle in one. ", "Energies are electronic ones, extrapolated to no smearing, with no zero-point, thermal or entropy terms and no spin–orbit coupling. They hold for this slab and coverage, and the slab's size wasn't varied for this case."], "doubts": ["The alloy is one random arrangement, with each layer half Ge and every dimer Si–Ge, whereas Ge gathers at a real face."], "reacting_bonds": {"mechanism_searched": "The reacting Si atom gains Br, and the O atom from which it parts gains H.", "site_and_mechanism": "directly", "bonds_to_form": ["Si53–Br85", "O79–H86"], "bonds_to_break": ["Br85–H86", "Si53–O79"]}, "outcome": "One saddle was found on the path.", "values": [{"quantity": "barrier", "definition": "The energy of the saddle less that of the path's start.", "eV": {"r²SCAN+rVV10": 0.63, "CCSD(T) on a cluster": 0.74, "HSE06-D3(BJ)": 0.61, "rev-vdW-DF2": 0.54, "RPBE": 0.78, "ωB97M-V on a cluster": 0.63}, "agreement": "The slab's 3 methods with dispersion span 0.09 eV, or 14% of r²SCAN+rVV10's value.", "zero_point_term_to_add_eV": {"r²SCAN+rVV10": 0.09}}, {"quantity": "saddle's energy from the gas", "definition": "The energy of the saddle less that of the reactants apart. It's negative where the saddle lies below the gas's level.", "eV": {"r²SCAN+rVV10": 0.19, "CCSD(T) on a cluster": 0.35, "HSE06-D3(BJ)": 0.14, "rev-vdW-DF2": 0.1, "RPBE": 0.69, "ωB97M-V on a cluster": 0.24}, "agreement": "The slab's 3 methods with dispersion agree on the sign, and span 0.09 eV, or 47% of r²SCAN+rVV10's value. RPBE, without dispersion, has the same sign as r²SCAN+rVV10.", "zero_point_term_to_add_eV": {"r²SCAN+rVV10": 0.15}}, {"quantity": "reverse barrier", "definition": "The energy of the saddle less that of the path's end.", "eV": {"r²SCAN+rVV10": 0.9, "CCSD(T) on a cluster": 1.04, "HSE06-D3(BJ)": 0.96, "rev-vdW-DF2": 0.84, "RPBE": 0.91, "ωB97M-V on a cluster": 0.96}, "agreement": "The slab's 3 methods with dispersion span 0.12 eV, or 13% of r²SCAN+rVV10's value.", "zero_point_term_to_add_eV": {"r²SCAN+rVV10": 0.0}}, {"quantity": "adsorption energy", "definition": "The energy of the path's start less that of the reactants apart. It's negative where the gas binds, before it reacts. Only places near the reacting sites were searched.", "eV": {"r²SCAN+rVV10": -0.45, "CCSD(T) on a cluster": -0.39, "HSE06-D3(BJ)": -0.47, "rev-vdW-DF2": -0.44, "RPBE": -0.09, "ωB97M-V on a cluster": -0.39}, "agreement": "The slab's 3 methods with dispersion agree on the sign, and span 0.03 eV, or 7% of r²SCAN+rVV10's value. RPBE, without dispersion, has the same sign as r²SCAN+rVV10.", "zero_point_term_to_add_eV": {"r²SCAN+rVV10": 0.05}}, {"quantity": "reaction energy", "definition": "The energy of the products apart less that of the reactants apart. It's negative where the step releases energy. The surface after was relaxed from this path's end, and may not be in its lowest form.", "eV": {"r²SCAN+rVV10": -0.28, "CCSD(T) on a cluster": -0.32, "HSE06-D3(BJ)": -0.43, "rev-vdW-DF2": -0.33, "RPBE": -0.28, "ωB97M-V on a cluster": -0.32}, "agreement": "The slab's 3 methods with dispersion agree on the sign, and span 0.15 eV, or 54% of r²SCAN+rVV10's value. RPBE, without dispersion, has the same sign as r²SCAN+rVV10.", "zero_point_term_to_add_eV": {"r²SCAN+rVV10": 0.07}}, {"quantity": "reaction energy before anything leaves", "definition": "The energy of the path's end less that of the reactants apart.", "eV": {"r²SCAN+rVV10": -0.72, "CCSD(T) on a cluster": -0.69, "HSE06-D3(BJ)": -0.82, "rev-vdW-DF2": -0.74, "RPBE": -0.22, "ωB97M-V on a cluster": -0.72}, "agreement": "The slab's 3 methods with dispersion agree on the sign, and span 0.10 eV, or 14% of r²SCAN+rVV10's value. RPBE, without dispersion, has the same sign as r²SCAN+rVV10.", "zero_point_term_to_add_eV": {"r²SCAN+rVV10": 0.14}}, {"quantity": "desorption energy of what leaves", "definition": "The energy of the products apart less that of the path's end. It includes the surface's relaxation afterwards, and no barrier to it was searched for.", "eV": {"r²SCAN+rVV10": 0.44, "CCSD(T) on a cluster": 0.37, "HSE06-D3(BJ)": 0.39, "rev-vdW-DF2": 0.41, "RPBE": -0.06, "ωB97M-V on a cluster": 0.4}, "agreement": "The slab's 3 methods with dispersion agree on the sign, and span 0.05 eV, or 11% of r²SCAN+rVV10's value. RPBE, without dispersion, has the opposite sign to r²SCAN+rVV10.", "zero_point_term_to_add_eV": {"r²SCAN+rVV10": -0.07}}], "rate_constants": {"about": "log₁₀ of rates in s⁻¹ over one saddle at one site, by harmonic transition-state theory. Each takes its method's energies, and r²SCAN+rVV10's quantum vibrations of the atoms that the zero-point terms cover, with those under 50 cm⁻¹ raised to that. The spread is that of the methods with dispersion. It isn't the whole error, since tunnelling, other paths, anharmonic motion and the other atoms' entropy are left out. None is given where a barrier is too low for the theory, or from a molecule that the method binds by under 3kT. They haven't been checked against measurements, and aren't rates of growth or etching.", "tables": [{"of": "From the gas over the saddle. It's for a free site and an ideal gas at 1 Torr, and holds while adsorbed molecules mostly desorb again. None is given where they would mostly fill the site.", "rates": [{"celsius": 25, "log10_per_second": {"r²SCAN+rVV10": -3.5, "CCSD(T) on a cluster": -6.3, "HSE06-D3(BJ)": -2.7, "rev-vdW-DF2": -2.0, "RPBE": -12.0, "ωB97M-V on a cluster": -4.4}, "spread_in_decades": 4.3}, {"celsius": 250, "log10_per_second": {"r²SCAN+rVV10": -1.1, "CCSD(T) on a cluster": -2.7, "HSE06-D3(BJ)": -0.7, "rev-vdW-DF2": -0.3, "RPBE": -5.9, "ωB97M-V on a cluster": -1.6}, "spread_in_decades": 2.4}, {"celsius": 600, "log10_per_second": {"r²SCAN+rVV10": 0.2, "CCSD(T) on a cluster": -0.8, "HSE06-D3(BJ)": 0.5, "rev-vdW-DF2": 0.7, "RPBE": -2.7, "ωB97M-V on a cluster": -0.1}, "spread_in_decades": 1.5}]}, {"of": "From the path's start over the saddle. The molecule can desorb instead, so this doesn't rank gases by how readily they react.", "rates": [{"celsius": 25, "log10_per_second": {"r²SCAN+rVV10": -0.1, "CCSD(T) on a cluster": -1.9, "HSE06-D3(BJ)": 0.3, "rev-vdW-DF2": 1.4, "RPBE": null, "ωB97M-V on a cluster": -0.1}, "spread_in_decades": 3.3}, {"celsius": 250, "log10_per_second": {"r²SCAN+rVV10": 5.2, "CCSD(T) on a cluster": 4.2, "HSE06-D3(BJ)": 5.4, "rev-vdW-DF2": 6.1, "RPBE": null, "ωB97M-V on a cluster": 5.2}, "spread_in_decades": 1.9}, {"celsius": 600, "log10_per_second": {"r²SCAN+rVV10": 8.0, "CCSD(T) on a cluster": 7.4, "HSE06-D3(BJ)": 8.1, "rev-vdW-DF2": 8.5, "RPBE": null, "ωB97M-V on a cluster": 8.0}, "spread_in_decades": 1.1}]}, {"of": "Backwards from the path's end over the saddle. The molecule can desorb instead, so this doesn't rank gases by how readily they react.", "rates": [{"celsius": 25, "log10_per_second": {"r²SCAN+rVV10": -3.2, "CCSD(T) on a cluster": -5.6, "HSE06-D3(BJ)": -4.1, "rev-vdW-DF2": -2.2, "RPBE": null, "ωB97M-V on a cluster": -4.2}, "spread_in_decades": 3.4}, {"celsius": 250, "log10_per_second": {"r²SCAN+rVV10": 3.3, "CCSD(T) on a cluster": 1.9, "HSE06-D3(BJ)": 2.7, "rev-vdW-DF2": 3.9, "RPBE": null, "ωB97M-V on a cluster": 2.7}, "spread_in_decades": 2.0}, {"celsius": 600, "log10_per_second": {"r²SCAN+rVV10": 6.7, "CCSD(T) on a cluster": 5.9, "HSE06-D3(BJ)": 6.4, "rev-vdW-DF2": 7.0, "RPBE": null, "ωB97M-V on a cluster": 6.3}, "spread_in_decades": 1.1}]}]}, "notes": ["A separate search over sites and conformers found no product of this equation alone that lies more than 0.05 eV below this path's."], "states": {"about": "All of these are r²SCAN+rVV10's, unless a key names another method. An atom's number is its place in the cell, and a bonded neighbour is any atom within about 1.3 times the sum of the covalent radii, which at a saddle can be a mere contact. Energies count from the surface before the step, with any arriving gas far away. An imaginary wavenumber is from DFT's curvature along a direction that the optimiser's model gave, so its size is roughly a lower limit. Stiff vibrations are the harmonic ones above 1300 cm⁻¹, of the atoms around the reacting bonds alone. A slab's gap and edges are those of the whole thin slab at its k-points, surface states and underside included, so they aren't the material's own. Those points omit Γ, so they can overstate even the slab's gap, and serve only to compare states. Where a molecule has no bound empty level, its LUMO is a state of its box. The dipole is the whole cell's, and is positive where its positive end is on top. Bader's charges are left out where their basins were doubtful, and on a slab with covalent bonds between like atoms, where their signs can mislead. Hirshfeld's are on another scale, and are usually several times smaller. ", "in_order": [{"state": "the surface before the step", "is": "a minimum", "lengths_Å": {"Si53–O79": 1.66}, "stiff_vibrations_per_cm": [2059, 3804], "bonded_neighbours_Å": {"Si53": "O79 1.66, Ge46 2.39, Ge45 2.39, Ge50 2.46", "O79": "H80 0.96, Si53 1.66"}, "hirshfeld_charges_e": {"Si53": 0.18, "O79": -0.3}, "gap_eV": {"r²SCAN+rVV10": 1.49, "HSE06-D3(BJ)": 1.89}, "band_edges_from_the_vacuum_eV": {"r²SCAN+rVV10": {"highest_filled": -4.73, "lowest_empty": -3.24}, "HSE06-D3(BJ)": {"highest_filled": -4.99, "lowest_empty": -3.1}}, "dipole_e_Å": 0.22}, {"state": "the arriving gas", "is": "a molecule of HBr", "lengths_Å": {"Br85–H86": 1.42}, "stiff_vibrations_per_cm": [2650], "bonded_neighbours_Å": {"Br85": "H86 1.42", "H86": "Br85 1.42"}, "hirshfeld_charges_e": {"Br85": -0.09, "H86": 0.09}, "homo_lumo_gap_eV": {"r²SCAN+rVV10": 6.77, "HSE06-D3(BJ)": 7.31}}, {"state": "the path's start", "is": "a minimum", "energy_eV": -0.45, "lengths_Å": {"Si53–Br85": 4.19, "O79–H86": 1.68, "Br85–H86": 1.47, "Si53–O79": 1.69}, "stiff_vibrations_per_cm": [2004, 2079, 3771], "bonded_neighbours_Å": {"Si53": "O79 1.69, Ge46 2.39, Ge45 2.40, Ge50 2.45", "O79": "H80 0.96, Si53 1.69", "Br85": "H86 1.47", "H86": "Br85 1.47"}, "hirshfeld_charges_e": {"Si53": 0.17, "O79": -0.24, "Br85": -0.09, "H86": 0.06}, "gap_eV": {"r²SCAN+rVV10": 1.5, "HSE06-D3(BJ)": 1.9}, "dipole_e_Å": 0.0}, {"state": "the saddle", "is": "a saddle", "energy_eV": 0.19, "lengths_Å": {"Si53–Br85": 2.66, "O79–H86": 0.99, "Br85–H86": 2.26, "Si53–O79": 1.96}, "angles_deg": {"H86–Br85–Si53": 59, "O79–Si53–Br85": 74, "Br85–H86–O79": 116, "Si53–O79–H86": 107}, "stiff_vibrations_per_cm": [1485, 2089, 3358, 3619], "bonded_neighbours_Å": {"Si53": "O79 1.96, Ge46 2.39, Ge45 2.46, Ge50 2.49, Br85 2.66", "O79": "H80 0.97, H86 0.99, Si53 1.96", "Br85": "Si53 2.66", "H86": "O79 0.99"}, "hirshfeld_charges_e": {"Si53": 0.15, "O79": -0.14, "Br85": -0.21, "H86": 0.15}, "gap_eV": {"r²SCAN+rVV10": 1.49, "HSE06-D3(BJ)": 1.89}, "dipole_e_Å": 0.04}, {"state": "the path's end", "is": "a minimum", "energy_eV": -0.72, "lengths_Å": {"Si53–Br85": 2.28, "O79–H86": 0.96, "Br85–H86": 2.55, "Si53–O79": 3.73}, "stiff_vibrations_per_cm": [1594, 2050, 3623, 3765], "bonded_neighbours_Å": {"Si53": "Br85 2.28, Ge46 2.39, Ge45 2.39, Ge50 2.45", "O79": "H86 0.96, H80 0.97", "Br85": "Si53 2.28", "H86": "O79 0.96"}, "hirshfeld_charges_e": {"Si53": 0.09, "O79": -0.27, "Br85": -0.08, "H86": 0.11}, "gap_eV": {"r²SCAN+rVV10": 1.51, "HSE06-D3(BJ)": 1.91}, "dipole_e_Å": 0.25}, {"state": "the surface after the step", "is": "a minimum", "lengths_Å": {"Si53–Br85": 2.25}, "stiff_vibrations_per_cm": [2058], "bonded_neighbours_Å": {"Si53": "Br85 2.25, Ge46 2.38, Ge45 2.39, Ge50 2.45", "Br85": "Si53 2.25"}, "hirshfeld_charges_e": {"Si53": 0.08, "Br85": -0.1}, "gap_eV": {"r²SCAN+rVV10": 1.51, "HSE06-D3(BJ)": 1.91}, "band_edges_from_the_vacuum_eV": {"r²SCAN+rVV10": {"highest_filled": -4.91, "lowest_empty": -3.39}, "HSE06-D3(BJ)": {"highest_filled": -5.17, "lowest_empty": -3.26}}, "dipole_e_Å": 0.1}, {"state": "the leaving gas", "is": "a molecule of H₂O", "lengths_Å": {"O79–H86": 0.96}, "stiff_vibrations_per_cm": [1636, 3786, 3889], "bonded_neighbours_Å": {"O79": "H86 0.96, H80 0.96", "H86": "O79 0.96"}, "hirshfeld_charges_e": {"O79": -0.31, "H86": 0.15}, "homo_lumo_gap_eV": {"r²SCAN+rVV10": 7.19, "HSE06-D3(BJ)": 7.96}}]}, "structures": {"about": "Positions in Å of the reacting groups and the atoms that hold them, with the vacuum along +z. The minima and saddles are r²SCAN+rVV10's. The slab is periodic in its plane, so two bonded atoms may be printed a cell apart.", "the path's start": "Ge45 9.64 4.22 13.87; Ge46 12.37 6.98 13.93; Ge50 8.77 7.80 15.11; Si53 10.50 6.08 15.12; O79 10.78 5.76 16.75; H80 11.43 5.07 16.97; Br85 10.98 8.27 18.65; H86 10.91 7.09 17.77", "the saddle": "Ge45 9.66 4.29 13.88; Ge46 12.40 7.00 13.96; Ge50 8.73 7.76 15.13; Si53 10.58 6.12 15.24; O79 11.25 4.75 16.48; H80 11.81 4.04 16.09; Br85 11.14 7.38 17.52; H86 11.72 5.22 17.21", "the path's end": "Ge45 9.64 4.22 13.84; Ge46 12.38 6.98 13.98; Ge50 8.78 7.80 15.10; Si53 10.49 6.06 15.11; O79 14.01 5.67 16.30; H80 14.86 5.68 16.75; Br85 10.80 5.46 17.28; H86 13.33 5.47 16.96"}, "run_times": ["search for the step's paths with the learned potential PET-MAD and D3(BJ) (86 atoms): 2,278 s on 16 vCPUs (Intel Xeon).", "starts for a second search with the learned potential PET-MAD and D3(BJ) (86 atoms): 299 s on 8 vCPUs (AMD EPYC).", "searches for saddles and their ends with a learned potential, and not DFT (86 atoms): 54 s on one shared H100.", "single points on a second search's paths with the learned potential PET-MAD and D3(BJ) (86 atoms): 63 s on 4 vCPUs (AMD EPYC).", "search for the lowest product with the learned potential PET-MAD and D3(BJ) (86 atoms): 128 s on 16 vCPUs (Intel Xeon).", "first guesses at the step's saddles with the learned potential PET-MAD and D3(BJ) (86 atoms): 371 s on 16 vCPUs (AMD EPYC).", "relaxations with a learned potential, and not DFT (83 atoms): 7 s on one shared H100.", "checks of the proposed structures with the learned potential PET-MAD and D3(BJ) (86 atoms): 21 s on 8 vCPUs (Intel Xeon).", "single points of a molecule or a capped cluster in HSE06-D3(BJ), ωB97M-V, r²SCAN+rVV10, in a triple-zeta basis, in PySCF, 7 runs (2 to 17 atoms): 10 to 172 s each on 8 vCPUs (AMD EPYC).", "CCSD(T) of a molecule or a capped cluster in a triple-zeta basis, with MP2 in a quadruple-zeta one, in PySCF, 5 runs (14 to 17 atoms): 501 to 1,400 s each on 16 vCPUs (AMD EPYC).", "CCSD(T) of a molecule or a capped cluster in a triple-zeta basis, with MP2 in a quadruple-zeta one, in PySCF, 2 runs (2 to 3 atoms): 8 to 9 s each on 8 vCPUs (AMD EPYC)."]}